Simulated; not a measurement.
{"formula": "C26H18N4", "space_group": "P-1", "property": "band gap", "method": {"name": "HSE06, without phonons or spin–orbit coupling, but for the values that name the coupling", "program": "dft", "known_error": ""}, "notes": ["Coordinates of k are in the reciprocal axes of the conventional cell."], "structure": {"cell": {"a": 7.038, "b": 7.925, "c": 8.619, "alpha": 74.32, "beta": 86.18, "gamma": 91.18}, "sites": [["C", "2i", -0.0035, 0.4507, 0.1704], ["C", "2i", 0.0527, 0.3294, 0.0946], ["C", "2i", 0.0571, 0.3778, 0.9183], ["C", "2i", 0.1149, 0.2834, 0.6908], ["C", "2i", 0.1092, 0.1513, 0.1831], ["C", "2i", 0.3611, 0.8746, 0.8813], ["C", "2i", 0.38, 0.8852, 0.7173], ["C", "2i", 0.3864, 0.7049, 0.166], ["C", "2i", 0.4077, 0.7221, 0.9963], ["C", "2i", 0.43, 0.5545, 0.2754], ["C", "2i", 0.4476, 0.7455, 0.6643], ["C", "2i", 0.4759, 0.5779, 0.9429], ["C", "2i", 0.4974, 0.5907, 0.7747], ["H", "2i", 0.0066, 0.5792, 0.6989], ["H", "2i", 0.0278, 0.0508, 0.1477], ["H", "2i", 0.0876, 0.132, 0.3131], ["H", "2i", 0.2594, 0.1341, 0.152], ["H", "2i", 0.308, 0.9844, 0.9216], ["H", "2i", 0.3394, 1.003, 0.6303], ["H", "2i", 0.3311, 0.8142, 0.2062], ["H", "2i", 0.4058, 0.5407, 0.4037], ["H", "2i", 0.4644, 0.7553, 0.5361], ["N", "2i", 0.1107, 0.2569, 0.8478], ["N", "2i", 0.1231, 0.2854, 0.5545]], "relaxed_in": "r²SCAN+rVV10", "starting_structure": "a measured one from the Crystallography Open Database"}, "values": {"band_gap_eV": 1.13, "gap_type": "direct", "valence_top_at": "zone-boundary point k = (0, 0, 0.5)", "conduction_bottom_at": "zone-boundary point k = (0, 0, 0.5)", "least_direct_gap_eV": 1.13, "band_gap_with_spin_orbit_eV": 1.13}, "ground_state": {"method": "r²SCAN+rVV10", "program": "dft", "energy_above_hull_meV_per_atom": 216, "band_gap_eV": 0.64, "magnetic_order": "none"}, "notes_on_the_results": {"notes": ["The valence bands are as high at Γ, to within 0.01 eV.", "Spin–orbit coupling doesn't change the gap in r²SCAN on this structure, and so is taken not to change HSE06's.", "The remaining notes are on the crystal's structure and ground state.", "Its volume ends 7% smaller than in the measured structure from which it began. The calculation leaves out thermal and zero-point expansion."]}, "run_times": {"this_property": ["HSE06 single point with band energies (48 atoms, 36 k-points, bands at 6 k-points): 31 s on 32 vCPUs (AMD EPYC).", "r²SCAN single point, 2 runs (48 atoms): 10 s (24 k-points) and 16 s (96 k-points) on 16 vCPUs (AMD EPYC).", "r²SCAN single point with band energies, 2 runs (48 atoms, 48 k-points): 14 s (bands at 30 k-points) and 46 s (bands at 189 k-points) on 16 vCPUs (AMD EPYC).", "r²SCAN+SOC single point with band energies (48 atoms, 36 k-points, with a search for the band edges over many further k-points): 30 s on 16 vCPUs (AMD EPYC).", "Together these used 47 vCPU-minutes.", "Of these, the runs added for a study of the band edges with spin–orbit coupling (methods run: r²SCAN, r²SCAN+SOC) used 31 vCPU-minutes.", "A calculation may also rest on runs that weren't added for it."]}}